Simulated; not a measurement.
{"formula": "Mg0.25Zn0.75SiP2", "space_group": "I-42d", "property": "random alloy", "of": {"alloy": "Mg1-xZnxSiP2", "x": 0.75}, "method": {"name": "r²SCAN on a special quasirandom cell of 128 atoms, at 0 K and without the entropy of mixing; the gap is HSE06's without spin–orbit coupling, self-consistent on one k-point, plus what a dense mesh adds in the end members, and with degenerate band edges averaged", "program": "The DFT code, and icet 4.0 for the arrangement", "known_error": "In our tests on 14 alloys of tetrahedral semiconductors, the gap (with spin–orbit coupling, where that was calculated) was on average 0.2 eV narrower than the measured one (mostly at low temperature); outside the nitrides the bowing was on average 0.1 eV off, and usually too small; and six alloys' interaction parameters lay on average 0.03 eV from those fitted to phase diagrams, usually above."}, "notes": ["A point with no name holds a band edge of an end member, and in the alloy may lie on a valley's slope.", "The distances are means over each shared site's 4 nearest atoms.", "The formation energy is relative to hcp Zn, hcp Mg, diamond Si and black P (measured enthalpies usually start from red P or else from white P, which lies higher).", "Coordinates of k are in the reciprocal axes of the conventional cell."], "values": {"band_gap_eV": 2.0, "band_gap_with_spin_orbit_eV": 2.0, "gap_type": "direct", "valence_top_at": "Γ", "conduction_bottom_at": "Γ", "gaps_to_the_conduction_edge_at_other_points_eV": {"near k = (0.1, 0, 1)": 2.18}, "bowing_at_this_x_eV": -0.08, "end_members_gaps_in_this_structure_eV": {"MgSiP2": 2.0, "ZnSiP2": 1.98}, "mixing_energy_meV_per_atom": 9.4, "interaction_parameter_eV_per_shared_site": 0.2, "formation_energy_eV_per_atom": -0.425, "density_g_per_cm3": 3.11, "volume_Å3_per_atom": 19.4, "volume_above_vegards_law_percent": 0.0, "mean_nearest_neighbour_distances_Å": {"Mg–P": 2.49, "Zn–P": 2.38}}, "structure": {"cell": {"a": 5.448, "c": 10.457}, "sites": [[{"Mg": 0.25, "Zn": 0.75}, "4a", 0, 0, 0], ["Si", "4b", 0, 0, 0.5], ["P", "8d", 0.2733, 0.25, 0.125]], "relaxed_in": "r²SCAN", "starting_structure": "one between the relaxed MgSiP2 and ZnSiP2, both begun in the structure of MgSiP2, which is a calculated one from the Open Quantum Materials Database"}, "ground_state": {"method": "r²SCAN", "program": "dft", "energy_above_hull_meV_per_atom": 9}, "notes_on_the_results": {"notes": ["The structure is the supercell's average, in MgSiP2's symmetry, and the atoms lie up to 0.15 Å from its sites. A learned potential took the relaxation's first steps, and DFT finished it."]}, "run_times": {"this_property": ["r²SCAN single point, 2 runs (8 atoms): 9 s (245 k-points) and 12 s (75 k-points, spin-polarised) on 4 vCPUs (Intel Xeon).", "r²SCAN relaxation (8 atoms, 75 k-points, 5 steps): 9 s on 4 vCPUs (Intel Xeon 6975P-C).", "r²SCAN single point with band energies, 2 runs (8 atoms, 75 k-points): 7 s (bands at 3 k-points) and 12 s (bands at 59 k-points) on 4 vCPUs (Intel Xeon).", "The learned potential PET-MAD, first guess at the structure, which DFT may not use (8 atoms): 14 s on 4 vCPUs (AMD EPYC).", "r²SCAN single point, 5 runs (8 atoms): from 6 s (75 k-points, spin-polarised) to 10 s (128 k-points) on 4 vCPUs (AMD EPYC), summing to 40 s.", "r²SCAN relaxation, 3 runs (8 atoms): from 6 s (36 k-points, 2 steps) to 10 s (36 k-points, 5 steps) on 4 vCPUs (AMD EPYC), summing to 25 s.", "r²SCAN relaxation (128 atoms, 2×2×2 k-mesh, 5 steps): 99 s on 16 vCPUs (AMD EPYC).", "r²SCAN single point with band energies, 4 runs (8 atoms): from 5 s (75 k-points, bands at 11 k-points) to 9 s (75 k-points, bands at 61 k-points) on 4 vCPUs (AMD EPYC), summing to 27 s.", "r²SCAN single point with band energies (128 atoms, 1 k-point, bands at 9 k-points): 76 s on 16 vCPUs (AMD EPYC).", "The learned potential PET-MAD, relaxations of the shaken end members, with the choice of their supercell (128 atoms): 1.8 min on 4 vCPUs (AMD EPYC).", "HSE06 single point with band energies, 4 runs (8 atoms, bands at 5 k-points): from 11 s (75 k-points) to 13 s (16 k-points) on 16 vCPUs (AMD EPYC), summing to 49 s.", "icet and the learned potential PET-MAD, search for a special quasirandom structure, and its relaxation to start DFT from (128 atoms): 84 s on 4 vCPUs (AMD EPYC).", "r²SCAN+SOC single point with band energies, 2 runs (8 atoms, 16 k-points, bands at 5 k-points): 10 to 12 s each on 4 vCPUs (AMD EPYC).", "HSE06 single point with unfolded bands (128 atoms, 1 k-point, bands at 3 k-points): 16 min on 32 vCPUs (AMD EPYC).", "Together these used 10 vCPU-hours.", "Its runs, timed or not, include those on its pure end members."]}}